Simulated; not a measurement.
{"formula": "BaRh2Ga5", "space_group": "Immm", "property": "orbital make-up of the electronic states", "method": {"name": "r²SCAN, with Löwdin's projections of the states", "program": "our DFT code", "known_error": "In our tests on 61 crystals, our DFT code and VASP agreed within 0.05 eV on a centre and 1 point on a share nine times in ten, but another choice of orbitals often changes a share by 10 to 60% of itself, and typically moves a centre by 0.1 eV, or by 0.3 for an early metal's d and 0.7 for a metal's p."}, "notes": ["Our DFT code projects the states on free atoms' orbitals, made orthogonal by Löwdin's method, and our own script averages over energy, so counts and shares are approximate.", "A shell's centre is the mean energy of the middle 80% of its filled states, over all its element's atoms, and its marks are the means around their 10% and 90% points. Its count includes its share of the bonds, so a formally empty shell has one too.", "Energies are from the Fermi level, and states are counted down to −12 eV, or −17 for Ba 5p, Ga 4s and Ga 4p. A shell may have gaps between its marks, so its centre is a mean and needn't be a level. Weight in a distant band can pull a mark far out, and the centre too.", "Densities of states are of both spins, and are converged to about 5%, except beside narrow peaks and in dips. Those at the Fermi level are averaged over about 0.1 eV, so beside a steep edge they take in its tail.", "The rest of the states lies in shells that aren't named, such as most elements' outer s, or in no orbital, as between the atoms. Most metals' empty p shells aren't projected on, so their neighbours' counts and shares take in part of that weight.", "The empty d shell of Ba is projected on for the shares, and not for the counts.", "The d shell of Ba is wide enough to take in part of the neighbours' states, so its weight at the Fermi level can be too high.", "These states are calculated without spin–orbit coupling, which would split Ba 5p."], "values": {"filled_shells": {"Ba 5p": {"electrons_per_atom": 5.9, "centre_eV": -13.3, "lower_mark_eV": -13.5, "upper_mark_eV": -12.2}, "Rh 4d": {"electrons_per_atom": 8.4, "centre_eV": -2.76, "lower_mark_eV": -4.7, "upper_mark_eV": -1.1}, "Ga 4s": {"electrons_per_atom": 1.2, "centre_eV": -6.34, "lower_mark_eV": -9.0, "upper_mark_eV": -2.2}, "Ga 4p": {"electrons_per_atom": 2.1, "centre_eV": -3.17, "lower_mark_eV": -8.0, "upper_mark_eV": -0.4}}, "states_at_the_fermi_level_per_eV_per_atom": 0.42, "mean_states_per_eV_per_atom_in_ranges_from_the_fermi_level": {"−1.5 to 0 eV": 0.53, "−0.3 to 0 eV": 0.47, "0 to 0.3 eV": 0.41, "0 to 1.5 eV": 0.33}, "shares_at_the_fermi_level_percent": {"Ga 4p": 50, "Rh 4d": 28, "Ba 5d": 11, "Ga 4s": 6, "the rest": 5}, "states_at_the_fermi_level_per_eV_per_atom_of_its_element": {"Ba 5d": 0.36, "Rh 4d": 0.47, "Ga 4s": 0.041, "Ga 4p": 0.34}}, "structure": {"cell": {"a": 4.202, "b": 7.107, "c": 10.602}, "sites": [["Ba", "2a", 0, 0, 0], ["Rh", "4j", 0.5, 0, 0.2781], ["Ga", "2d", 0.5, 0, 0.5], ["Ga", "8l", 0, 0.1926, 0.3349]], "relaxed_in": "r²SCAN", "starting_structure": "a calculated one from the Alexandria database"}, "ground_state": {"method": "r²SCAN", "program": "our DFT code", "energy_above_hull_meV_per_atom": 35, "magnetic_order": "none"}, "notes_on_the_results": {"notes": ["Within 1.5 eV of the Fermi level the density of states, per eV and atom and averaged over about 0.1 eV, is highest (0.67) at −0.65 eV. Within 1.5 eV of the Fermi level it is lowest (0.27) at +0.90 eV."]}, "run_times": {"this_property": ["Our DFT code, r²SCAN single point with density of states, 2 runs (8 atoms, 10×10×10 k-mesh, 18×18×18 k-mesh for the density of states): 43 to 57 s each on 16 vCPUs (AMD EPYC).", "Of these, the runs added for the analysis of the shells (methods run: r²SCAN) used 11 vCPU-minutes.", "Of these, the runs added for the analysis of the Fermi level (methods run: r²SCAN) used 15 vCPU-minutes.", "A calculation may also rest on runs that weren't added for it."]}}